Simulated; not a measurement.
{"formula": "Ba5Bi2P", "space_group": "Pnma", "property": "relaxed structure and formation energy", "method": {"name": "r²SCAN+rVV10", "program": "our DFT code", "known_error": "On compounds with a large volume per atom in our tests, it missed measured formation enthalpies by 0.06 eV per atom and volumes by 1.7% on average. Its competing phases and elements may have used any of our builds. Put on one zero, their energies agreed within 0.13 meV per atom in nine of ten, but about one magnetic run in fifty ended in another state."}, "notes": ["A learned potential took the relaxation's first steps, and DFT finished it. No distortion of lower symmetry was looked for, except any that an order of spins or orbitals brings, so the crystal may be unstable against one.", "The values with spin–orbit coupling rest on a further run, with no atom moved and the spins started along c. All the others leave it out. In our tests on six compounds, our DFT code and VASP differed by 0.01 eV per atom on average in the coupling's effect on the formation energy.", "Without spin–orbit coupling, which lowers free atoms of Tl, Pb, Bi and Po, the cohesive energy is too high.", "A label such as Ba1 counts that element's sites, in the structure's order.", "The formation energy is relative to bcc Ba, rhombohedral Bi and black P (measured enthalpies usually start from red P or else from white P, which lies higher).", "Its gap is called direct or indirect in the zone of the magnetic cell, which is twice as large as the crystal's primitive cell and folds its bands.", "Without spin–orbit coupling, the gap in r²SCAN+rVV10 of a compound of Pb, Bi or Po can be far wider than the real one, as it is in PbTe and Bi₂Te₃.", "r²SCAN+rVV10 can choose the wrong magnetic order, or give one to a crystal that really has none."], "caution": "Some of these results are doubtful; see the notes after them.", "structure": {"cell": {"a": 13.82, "b": 10.42, "c": 9.103}, "sites": [["Ba", "4c", 0.0008, 0.25, 0.0496], ["Ba", "4c", 0.1994, 0.25, 0.6383], ["Ba", "4c", 0.2898, 0.25, 0.1625], ["Ba", "8d", 0.0725, 0.5319, 0.3154], ["Bi", "8d", 0.1719, 0.0082, 0.9304], ["P", "4c", 0.0113, 0.25, 0.4299]], "relaxed_in": "r²SCAN+rVV10", "before_relaxation": {"source": "a guess, made by putting other elements into another crystal's structure, and relaxing or resizing it with learned potentials", "space_group": "Pnma", "cell": {"a": 14.021, "b": 10.349, "c": 9.071}, "sites": [["Ba", "4c", 0.0025, 0.25, 0.0634], ["Ba", "4c", 0.1996, 0.25, 0.6343], ["Ba", "4c", 0.2915, 0.25, 0.1538], ["Ba", "8d", 0.0695, 0.528, 0.3139], ["Bi", "8d", 0.1697, 0.0062, 0.9271], ["P", "4c", 0.0095, 0.25, 0.4416]]}}, "values": {"formation_energy_eV_per_atom": -1.185, "energy_above_hull_meV_per_atom": 0, "cohesive_energy_eV_per_atom": 3.66, "band_gap_eV": 0.39, "gap_is_direct": false, "least_direct_gap_eV": 0.42, "density_g_per_cm3": 5.75, "volume_Å3_per_atom": 40.97, "magnetic_order": "antiferromagnetic", "kind_of_order_is_decided_in_this_method": true, "net_moment_μB_per_formula_unit": 0.0, "formation_energy_with_spin_orbit_eV_per_atom": -1.174, "band_gap_with_spin_orbit_eV": 0.39, "dimensions_of_bonding": 3, "is_polar": false, "nearest_neighbours_Å": {"Ba–P": 3.17, "Ba–Bi": 3.6}, "neighbours": {"Ba1": "1 P at 3.47 Å and 4 Bi (2 at 3.60 and 2 at 3.62 Å)", "Ba2": "1 P at 3.22 Å and 4 Bi (2 at 3.68 and 2 at 3.74 Å)", "Ba3": "1 P at 3.17 Å and 4 Bi at 3.67 Å", "Ba4": "2 P at 3.23 and 3.45 Å, 3 Bi (1 at 3.69, 1 at 3.79 and 1 at 4.06 Å) and 2 Ba at 3.93 and 3.97 Å", "Bi": "9 Ba at 3.60 to 4.06 Å", "P": "7 Ba at 3.17 to 3.47 Å"}, "shortest_distances_of_other_pairs_Å": {"Ba–Ba": 3.92}, "lowest_mixture_of_other_formulas": [{"formula": "Ba5Bi3", "space_group": "P6_3/mcm", "share_of_atoms": 0.5, "formation_energy_eV_per_atom": -1.155, "structure_is_from": "the Materials Project"}, {"formula": "Ba5BiP2", "space_group": "I4/mcm", "share_of_atoms": 0.5, "formation_energy_eV_per_atom": -1.207, "structure_is_by_analogy": true}], "energy_above_that_mixture_meV_per_atom": -4}, "notes_on_the_results": {"notes": ["The hull is built from a list of measured and predicted phases of these elements, in the same method. Most of those were relaxed by a learned potential and then loosely by DFT, which in a few left the potential's cell as it was. Unlike the crystal, the competing phases and elements weren't searched for opposed orders of spins that no one atom holds, which could lower some of them.", "Learned potentials relaxed some other structures of this formula and put them higher, and DFT didn't calculate them, so one may still be lower. The nearest is in space group C2/c, and is estimated to lie about 55 meV per atom higher.", "The relaxed crystal is itself among the listed phases, one built by analogy with a form of Ba₅Bi₂As.", "Each spin is spread over several atoms or lies between them. The spin density's absolute value adds up to 0.92 μB per formula unit, and the moments within atomic spheres, without their signs, to 0.20. The state that counts as parallel spins has a net moment of 1.00 μB per formula unit.", "Spin–orbit coupling changes the gap by at most a third, and on average narrows the direct gaps by under a third of the least one, so the bands are taken not to be inverted by it. Its band edges weren't searched for again with spin–orbit coupling, so its gap with that may be too wide."]}, "run_times": {"relaxation_and_ground_state": ["The learned potential PET-MAD, first guess at the structure, which DFT may not use (32 atoms): 11 s on 4 vCPUs (AMD EPYC).", "Our DFT code, r²SCAN+rVV10 single point, 16 runs: from 13 s (32 atoms, 12 k-points, light settings) to 62 s (32 atoms, 12 k-points, spin-polarised, light settings) on 16 vCPUs, summing to 9.2 min.", "Our DFT code, r²SCAN+rVV10 relaxation, 5 runs (32 atoms): from 50 s (24 k-points, 5 steps) to 2.6 min (36 k-points, spin-polarised, 6 steps) on 16 vCPUs (Intel Xeon), summing to 6.9 min.", "Our DFT code, r²SCAN+rVV10 single point, 23 runs (spin-polarised, light settings): from 30 s (32 atoms, 4 k-points) to 4.4 min (64 atoms, 4 k-points) on 4 vCPUs (Intel Xeon), summing to 32 min.", "Our DFT code, r²SCAN+rVV10 single point, 7 runs (64 atoms, spin-polarised): from 64 s (18 k-points) to 4.7 min (36 k-points) on 16 vCPUs (Intel Xeon), summing to 13 min.", "Our DFT code, r²SCAN+rVV10 relaxation (64 atoms, 16 k-points, spin-polarised, 4 steps): 6.6 min on 16 vCPUs (Intel Xeon).", "Our DFT code, r²SCAN+rVV10 single point with band energies, 4 runs (64 atoms, spin-polarised): from 2.1 min (6 k-points, bands at 15 k-points) to 8.1 min (16 k-points, bands at 56 k-points) on 16 vCPUs (Intel Xeon), summing to 18 min.", "Our DFT code, r²SCAN+rVV10+SOC single point with band energies (64 atoms, 6 k-points, bands at 15 k-points): 6.2 h on 32 vCPUs (Intel Xeon).", "Together these used 216 vCPU-hours."]}}